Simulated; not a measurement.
{"material": "amorphous Ti₀.₈Al₀.₂O₁.₉ on GaAs", "family": "amorphous insulators on silicon, germanium and other cubic channels", "design": {"channel": "GaAs", "host": "Ti", "guest": "Al", "share": 0.2, "nitrogen": 0}, "what": "band alignment of amorphous Ti₀.₈Al₀.₂O₁.₉ and GaAs(001), as the mean of 10 stacks", "method": "A stack is periodic, with two abrupt interfaces on GaAs(001), and has no native oxide, interlayer or hydrogen. No fixed charge is added. Both of the channel's faces end in Ga. The insulator has just enough extra anions to take the electrons of the faces' cut bonds. The insulator was melted and quenched between the faces by the learned potential PET-MAD, with every mass set to 25 u, under restraints that keep the channel whole, its back bonds free of anions, the anions apart and the film unpolarised. Then r²SCAN relaxed it for up to about eight steps at one k-point, with the channel's inner planes held, and lined up the two sides by the potentials at their atoms. The insulator's edges are medians over 6 cells of the glass alone, which PET-MAD quenched and r²SCAN relaxed. They are from PBE0 with 1/ε∞ of exact exchange, in one snapshot of PET-MAD's zero-point and 300 K vibrations. The channel's edges are HSE06's at r²SCAN's lattice, with the valence edge raised as spin–orbit coupling raises r²SCAN's. The code is our DFT code, but for the channel's lattice and spin–orbit shift and the glass's ε∞, which are VASP's. VASP is version 6.6.1, in our patched build r9 for the channel, and our patched build r10 for the permittivity. Stacks and cells of the glass are tested by their structures, with limits of our own, and those that fail are left out of the means. A stack fails if no chain of bonds leads through its insulator, if it holds a molecule of N₂, or if it partly crystallised. A cell of the glass fails for either of the last two reasons, and also counts as partly crystallised if neighbouring cations' bond-order vectors q₆ overlap by over 0.5 on average. One with a bond between two anions is also run in r²SCAN on 2×2×2 k-points, and fails unless it has a gap of at least 0.5 eV there. Any that fail several tests are counted under only one. The method's own check against measurements was made without these tests. In 5 of the 6 cells of the glass that count, the conduction edge passes over a different number of empty levels in the snapshot than at rest, so its shift with the vibrations is partly a change of level. PET-MAD gives forces in two ways, as the gradient of its energy and by a quicker direct prediction, which needn't agree with it. The glass alone was quenched with the gradient. The stacks, and the glasses in the method's own check against measurements, were quenched with the direct forces. On average, the middles of the stacks' films are 90% as dense as the glass. The optical permittivity is from r²SCAN in VASP.", "check_against_measurements": {"summary": "This method failed its check, against internal photoemission from one group on 12 channels and photoemission from seven groups on silicon. Between channels, a change in the insulator's conduction edge over the channel's valence edge was 0.68 eV off (root mean square), where 0.5 was allowed and predicting no change gives 0.70. A change of insulator was 0.69 eV off for electrons, against 0.64, and 0.87 for holes, against 0.92. Without silica, both were about twice as far off as predicting no change. Against internal photoemission, the conduction edges of insulators other than silica lay 0.5 eV too low on silicon, on average, and 0.5 eV too high on germanium. Barriers for holes were 0.7 eV too high on average, and Al₂O₃'s and HfO₂'s on silicon 0.9 to 2.3 eV too high. Nine of the alloy channels weren't compared, SiGe among them. The channel's gap, which the barrier for electrons subtracts, is unchecked, as are the density, the permittivity and the bonds.", "properties": {}}, "caveats": ["The potential feels no long-range field, and it sets where the ions near the interface end up, and so the interface's dipole. Melting eight pairs again in r²SCAN moved their mean barriers by up to 0.7 eV, and the standard errors leave that out.", "A stack has a gap if r²SCAN gives it over 0.3 eV at its one k-point. The others are averaged in, and the mean is unsound if they are the majority.", "By our own rule, a cell is partly crystallised if its cations' strongest Bragg peak is over half a perfect crystal's. Glassy ones have 0.15 to 0.4 of it, and some lie between.", "The hybrid's gaps of these glasses can miss those of real films by about 2 eV either way. Silica's is 9.9 eV against a measured 8.9 (Afanas'ev and Stesmans, 2000)."], "percent_of_stacks_with_a_gap": 100.0, "channel_gap_ev": 1.231, "values": {"electron_barrier_ev": 0.933, "hole_barrier_ev": 2.862, "insulator_gap_ev": 5.027, "density_g_cm3": 3.165, "optical_permittivity": 4.156}, "standard_errors_of_sampling": {"electron_barrier_ev": 0.099, "hole_barrier_ev": 0.112, "insulator_gap_ev": 0.094, "density_g_cm3": 0.043, "optical_permittivity": 0.068}, "standard_deviation_between_stacks_ev": 0.258, "with_the_glass_edges_from": {"r2scan": {"electron_barrier_ev": 0.135, "hole_barrier_ev": 2.01}, "hse06": {"electron_barrier_ev": 0.645, "hole_barrier_ev": 2.694}, "dielectric_dependent_pbe0_at_rest": {"electron_barrier_ev": 1.012, "hole_barrier_ev": 3.045}}, "tests_of_the_structures": {"stacks": {"calculated": 10, "passed": 10}, "cells_of_the_glass": {"calculated": 6, "passed": 6}}, "definitions": "The barrier for holes is the channel's valence edge less the insulator's, and that for electrons is the insulator's conduction edge less the channel's. By our own rule, the glass's valence edge passes over one filled level for every 20 anions, which in oxides usually puts it 0.2 to 0.7 eV under the highest, and with nitrogen can put it further. Its conduction edge passes over up to as many empty levels that are spread over fewer than ten atoms.", "run_times": ["r²SCAN and HSE06 on the channel's crystal in our DFT code (8 atoms): 46 s on 16 vCPUs (Intel Xeon).", "melt and quench of the insulator on the channel with PET-MAD, 10 runs (245 atoms): 819 to 1,539 s each on 16 vCPUs (AMD EPYC, Intel Xeon).", "r²SCAN relaxation of the stack in our DFT code, 10 runs (245 atoms): 288 to 1,048 s each on 16 vCPUs (AMD EPYC, Intel Xeon).", "melt, quench and vibrations of the glass with PET-MAD, on its energy's gradient, 6 runs (116 atoms): 3,878 to 4,154 s each on 4 vCPUs (AMD EPYC).", "r²SCAN relaxation of the glass in our DFT code, 6 runs (116 atoms): 166 to 371 s each on 16 vCPUs (AMD EPYC).", "levels of the glass in our DFT code, once with HSE06 and twice with dielectric-dependent PBE0, 6 runs (116 atoms): 384 to 989 s each on 16 vCPUs (AMD EPYC, Intel Xeon)."]}